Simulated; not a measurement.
{"subject": "3C-SiC with B on 1.56% of the C sites (7.6×10²⁰ cm⁻³)", "series": ["Dopants on 1.56% of the C sites of 3C-SiC (7.6×10²⁰ cm⁻³)", "B on C in 3C-SiC"], "host": {"name": "3C-SiC", "space_group": "F-43m", "conventional_vectors_ang": {"a": [4.357, 0.0, 0.0], "b": [0.0, 0.0, 4.357], "c": [0.0, -4.357, 0.0]}, "about": "Its lattice was relaxed beforehand in our DFT code, with r²SCAN.", "conduction_edge_at": "X", "valence_edge_at": "Γ"}, "cell": {"about": "One neutral dopant in a periodic cell with the undoped lattice, so the dopants form an ordered array, all of them substitutional, with no pairs, clusters or compensating defects. It doesn't show whether so much can be dissolved, or how much of it would be active in a real sample. In particular, one neutral dopant can't form a negative DX centre by taking another's electron.", "formula": "Si64C63B", "nearest_dopants_apart_ang": 12.3, "vectors_ang": [[0.0, 8.713, 8.713], [8.713, 0.0, 8.713], [8.713, 8.713, 0.0]]}, "structure": {"method": "r²SCAN in VASP 6.6.1 (our patched build), on a k-mesh of 3×3×3, through Γ, with our own optimiser. PBEsol first relaxed 6 starts with no symmetry in a cell of 64 atoms: the dopant on its site, with its neighbours moved out or in, with a bond broken in either of two ways, and shaken. r²SCAN then relaxed the lowest few there, each with the symmetry that it nearly had, and the best once more with no symmetry and a bond stretched. The lowest, and up to three others that might be lower at this concentration, were then relaxed in this cell. A form with less symmetry is taken only if it's lower by about 0.03 eV. In r²SCAN, a dopant whose valence differs from the replaced atom's began with a moment, and unless one is given lost it, or was lower without it. A hybrid's own relaxation, which wasn't run, might trap a carrier that this leaves free.", "site": "C site, beside 4 Si", "point_group": "-43m", "keeps_the_site's_symmetry": true, "dopant's_move_ang": 0.0, "bonds_ang": ["Si 1.932", "Si 1.932", "Si 1.932", "Si 1.932"], "moment_bohr_magnetons": 0.88, "the_replaced_atom's_bonds_ang": ["Si 1.887", "Si 1.887", "Si 1.887", "Si 1.887"], "atoms_near_the_dopant_ang": ["B 0.000 0.000 0.000", "Si -1.115 1.115 1.115", "Si -1.115 -1.115 -1.115", "Si 1.115 1.115 -1.115", "Si 1.115 -1.115 1.115", "C 2.197 2.197 0.001", "C -2.197 -2.197 0.001", "C 2.197 0.001 2.197", "C -0.001 -2.197 2.197", "C -2.197 0.001 -2.197", "C -0.001 2.197 -2.197", "C 0.001 2.197 2.197", "C -2.197 -0.001 2.197", "C -2.197 2.197 -0.001", "C 0.001 -2.197 -2.197", "C 2.197 -0.001 -2.197", "C 2.197 -2.197 -0.001", "Si 1.089 3.267 1.089", "Si -3.267 -1.089 1.089", "Si 1.089 1.089 3.267", "Si -1.089 -1.089 3.267", "Si -3.267 1.090 -1.089", "Si -1.089 3.267 -1.089", "Si 1.089 -1.089 -3.267", "Si 1.089 -3.267 -1.089", "Si 3.267 -1.089 -1.089", "Si 3.267 1.090 1.090", "Si -1.089 -3.267 1.090", "Si -1.089 1.090 -3.267"]}, "lattice_strain": {"method": "r²SCAN in VASP 6.6.1 (our patched build): the doped cell's stress, less the undoped cell's and corrected for the plane waves' cutoff and the forces left on its atoms, over the host's stiffness. This is the strain that would free the cell, to first order, averaged over the dopant's orientations. It includes the free carriers' own effect. The bands below are at the undoped lattice, and the gap's further change is the undoped host's under this strain, in r²SCAN.", "known_error": "Against measured lattices, for 17 dopants in Si, Ge, diamond, GaAs, GaSb and two oxides, the median error in the strain over the dopants' density was 0.25 Å³, or 9%, with every sign right, which passed our check. In those oxides, Nb's in SrTiO₃ was 1% too large, and Sn's in In₂O₃ 37% too small. It has no layered host.", "mean_linear_strain_percent": 0.123, "linear_strain_over_the_dopants'_density_ang3": 1.63, "gap's_further_change_eV": 0.002}, "bands": {"method": "Each method is a self-consistent run in VASP 6.6.1 (our patched build) on the structure above, with a Gaussian smearing of 0.08 eV and no spin–orbit coupling. Our own script unfolds its orbitals by projecting them on the host's Bloch states. A doped cell's band edge is where most of the weight of the host's edge state has gone, so the dopant's own states may lie in the gap beyond it. Where the dopant splits degenerate states, an edge or valley is the mean of those that fold onto one k-point of the cell. Changes are from the same cell with no dopant, and an edge's own shift is against the mean potential at the cores of the host's atoms beyond the dopant's neighbours. A share on an atom is that of the weight within all the atoms' spheres. Carriers count as free where over half of their orbital (or 35%, if that gives a whole number of them) lies on the host's few states nearest the edge, or nearly all on its nearest dozen, and the edge itself holds some. Two filled orbitals that share one such state evenly count as one. The plane waves reach 430 eV, with the PAW files B_GW, C_GW and Si_GW. Levels are from the doped cell's valence edge, and their ranges are over the k-points that were run. The dopant's own are the states with over a quarter of their weight on it, within the energies that were looked at. For these levels, an edge that isn't well defined is taken as the undoped cell's, aligned by the potential at the cores, or, in a cell with no free carriers or partly filled band, as its lowest empty level, if that is higher.", "known_error": "Which of a dopant's carriers are bound, and its own levels, weren't checked against measurements, and one dopant in a cell can't be a mixture of charge states. Mo on 6.25% of In₂O₃'s In sites has no free electrons here in HSE06, though measured Mo-doped films have 2 to 5×10²⁰ cm⁻³. In our tests on F in ZnO and Al in Si, a cutoff of 620 eV with finer grids moved the meta-GGAs' change of gap, Fermi level and mass by at most 1%. For Al in 54 atoms of Si, a finer k-mesh moved HSE06's by 3%, 1% and under 1%. The array's shape matters. For 147 dopants in two shapes of cell, scaled to one concentration, r²SCAN's change of gap differed by a median of 0.012 eV (28% of it), and for one in ten by over 0.04 eV, or more than its own size.", "r²SCAN, a meta-GGA": {"k_mesh": "6×6×6, through Γ", "spin": "It was started with a moment, and the array's moments are all parallel. An edge's level is the two spins' mean.", "outcome": "The dopant mixes so strongly with the host's valence band that its holes are neither clearly free nor clearly bound, so they are given no number, Fermi level or mass.", "moment_bohr_magnetons": {"cell": 0.85, "in_the_dopant's_sphere": 0.12, "in_its_neighbours'": 0.08}, "undoped_gap_eV": 1.72, "conduction_edge": {"shift_eV": 0.035, "weight_kept_percent": 100, "on_the_dopant_percent": 0.5, "minority_spin_over_majority_eV": 0.004}, "valence_edge": {"note": "It isn't well defined, since the dopant spreads its weight over levels that lie well apart.", "split_in_the_minority_spin_between": [{"shift_eV": -0.185, "weight_percent": 49}, {"shift_eV": 0.318, "weight_percent": 50}]}, "impurity_bands_in_the_gap": [{"spin": "majority", "mean_eV": 0.11, "range_eV": [0.04, 0.19], "filled_percent": 95, "on_the_dopant_percent": 13, "on_its_neighbours_percent": 13, "can_hold_electrons": 1}, {"spin": "minority", "mean_eV": 0.19, "range_eV": [0.0, 0.32], "filled_percent": 55, "on_the_dopant_percent": 17, "on_its_neighbours_percent": 17, "can_hold_electrons": 2}], "energies_looked_at_eV": [-0.9, 5.3]}, "TASK, a meta-GGA made for band gaps": {"k_mesh": "6×6×6, through Γ", "spin": "It was started with a moment, and the array's moments are all parallel. An edge's level is the two spins' mean.", "outcome": "The dopant mixes so strongly with the host's valence band that its holes are neither clearly free nor clearly bound, so they are given no number, Fermi level or mass.", "moment_bohr_magnetons": {"cell": 0.96, "in_the_dopant's_sphere": 0.15, "in_its_neighbours'": 0.08}, "undoped_gap_eV": 1.99, "conduction_edge": {"shift_eV": 0.034, "weight_kept_percent": 100, "on_the_dopant_percent": 0.5, "minority_spin_over_majority_eV": 0.002}, "valence_edge": {"note": "It isn't well defined, since the dopant spreads its weight over levels that lie well apart.", "split_in_the_minority_spin_between": [{"shift_eV": -0.187, "weight_percent": 51}, {"shift_eV": 0.357, "weight_percent": 48}]}, "impurity_bands_in_the_gap": [{"spin": "majority", "mean_eV": 0.1, "range_eV": [0.03, 0.19], "filled_percent": 98, "on_the_dopant_percent": 13, "on_its_neighbours_percent": 12, "can_hold_electrons": 1}, {"spin": "minority", "mean_eV": 0.23, "range_eV": [0.03, 0.36], "filled_percent": 52, "on_the_dopant_percent": 17, "on_its_neighbours_percent": 17, "can_hold_electrons": 2}], "energies_looked_at_eV": [-0.7, 5.5]}, "LAK, a meta-GGA made for gaps and bonding": {"k_mesh": "6×6×6, through Γ", "spin": "It was started with a moment, and the array's moments are all parallel. An edge's level is the two spins' mean.", "outcome": "The dopant mixes so strongly with the host's valence band that its holes are neither clearly free nor clearly bound, so they are given no number, Fermi level or mass.", "moment_bohr_magnetons": {"cell": 0.93, "in_the_dopant's_sphere": 0.14, "in_its_neighbours'": 0.08}, "undoped_gap_eV": 2.134, "conduction_edge": {"shift_eV": 0.032, "weight_kept_percent": 100, "on_the_dopant_percent": 0.4, "minority_spin_over_majority_eV": -0.001}, "valence_edge": {"note": "It isn't well defined, since the dopant spreads its weight over levels that lie well apart.", "split_in_the_minority_spin_between": [{"shift_eV": -0.182, "weight_percent": 51}, {"shift_eV": 0.34, "weight_percent": 48}]}, "impurity_bands_in_the_gap": [{"spin": "majority", "mean_eV": 0.1, "range_eV": [0.04, 0.19], "filled_percent": 97, "on_the_dopant_percent": 14, "on_its_neighbours_percent": 13, "can_hold_electrons": 1}, {"spin": "minority", "mean_eV": 0.22, "range_eV": [0.03, 0.34], "filled_percent": 53, "on_the_dopant_percent": 18, "on_its_neighbours_percent": 17, "can_hold_electrons": 2}], "energies_looked_at_eV": [-0.9, 5.7]}, "no_result": {"HSE06": "It wasn't run in this cell."}}, "run_times": ["PBEsol relaxation of a doped cell in VASP, 6 runs (64 atoms): 185 to 318 s each on 8 vCPUs (Intel Xeon).", "r²SCAN relaxation of a doped cell in VASP, 2 runs (64 to 128 atoms): 502 to 1,150 s each on 16 vCPUs (AMD EPYC).", "r²SCAN relaxation of a doped cell in VASP, 2 runs (64 to 128 atoms): 1,101 to 1,609 s each on 32 vCPUs (AMD EPYC, Intel Xeon).", "r²SCAN bands of the doped cell in VASP, 2 runs (128 atoms): 1,827 to 3,951 s each on 32 vCPUs (AMD EPYC).", "r²SCAN stress of the doped cell in VASP (128 atoms): 5,229 s on 32 vCPUs (AMD EPYC).", "r²SCAN stress of the undoped cell in VASP (128 atoms): 2,043 s on 32 vCPUs (AMD EPYC).", "r²SCAN bands of the undoped cell in VASP (128 atoms): 2,183 s on 32 vCPUs (AMD EPYC).", "r²SCAN bands of the undoped cell with carriers in a uniform background in VASP (128 atoms): 1,923 s on 32 vCPUs (AMD EPYC).", "TASK bands of the doped cell in VASP (128 atoms): 3,399 s on 32 vCPUs (AMD EPYC).", "TASK bands of the undoped cell in VASP (128 atoms): 1,496 s on 32 vCPUs (Intel Xeon).", "TASK bands of the undoped cell with carriers in a uniform background in VASP (128 atoms): 1,910 s on 32 vCPUs (AMD EPYC).", "LAK bands of the doped cell in VASP (128 atoms): 3,155 s on 32 vCPUs (AMD EPYC).", "LAK bands of the undoped cell in VASP (128 atoms): 1,936 s on 32 vCPUs (AMD EPYC).", "LAK bands of the undoped cell with carriers in a uniform background in VASP (128 atoms): 1,618 s on 32 vCPUs (Intel Xeon)."]}